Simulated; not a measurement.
{"series": "Cr adatoms at steps of Rh", "what_changes": "the step", "about": "These values are gathered from the members' own records, and the series may have further members that aren't given here. A pair of members is compared in the methods that have both. The methods disagree on it if two put it in opposite orders, each by more than any stated margin, and it's otherwise too close to tell if one is within that margin. Signs are counted likewise. A percentage is null where the mean size is within the margin. Agreement between methods doesn't show that they're right.", "quantities": [{"quantity": "barrier for hopping along the step's foot, in eV", "methods_and_checks": ["Plane-wave PAW in the DFT code. Sites and paths were searched on a learned potential that was corrected to each member's first method, and were converged in every semilocal one, while any hybrid's values are single points. The steps lie only four to six rows apart, and wider terraces weren't tried. That, the slab's thinness and its k-mesh can each move a small value by a large part of itself. A barrier for hopping is the highest saddle on the lowest route that was found from the adatom's lowest site to a copy of it, less that site's energy. Against 5 measured barriers along steps, r²SCAN+rVV10's median error is 35% (0.27 eV), and against 10 measured Ehrlich–Schwoebel barriers it is 0.15 eV (120% of their mean size), with 0.68 eV the worst. PBEsol's are 39% and 136%, and RPBE's 30% and 98%. Always guessing the median measured value would err by 18% and 0.05 eV (44%), so both miss our marks. It was noticed afterwards that one measured descent probably counts from a trap at the step's brink. Counted so, r²SCAN+rVV10's median error falls to 0.10 eV (85%), which still misses. Real steps have kinks, at which descent can be easier."], "members": [{"member": "a B step (with a triangular microfacet) of Rh(111)", "note": "Its own record lists a doubt.", "PBEsol": 0.261, "r²SCAN+rVV10": 0.313, "RPBE": 0.262}, {"member": "a close-packed step of Rh(100)", "note": "Its own record lists a doubt.", "PBEsol": 0.656, "r²SCAN+rVV10": 0.483, "RPBE": 0.512}, {"member": "an A step (with a square microfacet) of Rh(111)", "note": "Its own record lists a doubt.", "PBEsol": 0.55, "r²SCAN+rVV10": 0.415, "RPBE": 0.439}], "agreement": {"margin": 0.02, "all methods": {"on_each_member's_sign": {"agree": 3, "disagree": 0}, "on_each_pair's_order": {"agree": 3, "disagree": 0}}, "r²SCAN+rVV10 against PBEsol": {"on_each_member's_sign": {"agree": 3, "disagree": 0}, "on_each_pair's_order": {"agree": 3, "disagree": 0}, "mean_difference": -0.0853, "mean_absolute_difference_as_percent_of_the_mean_size": 24.5, "mean_absolute_difference_in_changes_between_members_as_percent_of_their_mean_size": 57.0}, "RPBE against PBEsol": {"on_each_member's_sign": {"agree": 3, "disagree": 0}, "on_each_pair's_order": {"agree": 3, "disagree": 0}, "mean_difference": -0.0847, "mean_absolute_difference_as_percent_of_the_mean_size": 17.5, "mean_absolute_difference_in_changes_between_members_as_percent_of_their_mean_size": 36.7}}}, {"quantity": "Ehrlich–Schwoebel barrier, by a hop, in eV", "methods_and_checks": ["Plane-wave PAW in the DFT code. Sites and paths were searched on a learned potential that was corrected to each member's first method, and were converged in every semilocal one, while any hybrid's values are single points. The steps lie only four to six rows apart, and wider terraces weren't tried. That, the slab's thinness and its k-mesh can each move a small value by a large part of itself. An Ehrlich–Schwoebel barrier is the descent's saddle less that of the terrace's hop. Against 5 measured barriers along steps, r²SCAN+rVV10's median error is 35% (0.27 eV), and against 10 measured Ehrlich–Schwoebel barriers it is 0.15 eV (120% of their mean size), with 0.68 eV the worst. PBEsol's are 39% and 136%, and RPBE's 30% and 98%. Always guessing the median measured value would err by 18% and 0.05 eV (44%), so both miss our marks. It was noticed afterwards that one measured descent probably counts from a trap at the step's brink. Counted so, r²SCAN+rVV10's median error falls to 0.10 eV (85%), which still misses. Real steps have kinks, at which descent can be easier."], "members": [{"member": "a B step (with a triangular microfacet) of Rh(111)", "note": "Its own record lists a doubt.", "PBEsol": 0.462, "r²SCAN+rVV10": 0.533, "RPBE": 0.426}, {"member": "a close-packed step of Rh(100)", "note": "Its own record lists a doubt.", "PBEsol": 0.552, "r²SCAN+rVV10": 0.484, "RPBE": 0.4}, {"member": "an A step (with a square microfacet) of Rh(111)", "note": "Its own record lists a doubt.", "PBEsol": 0.538, "r²SCAN+rVV10": 0.546, "RPBE": 0.454}], "agreement": {"margin": 0.02, "all methods": {"on_each_member's_sign": {"agree": 3, "disagree": 0}, "on_each_pair's_order": {"agree": 0, "disagree": 1, "too_close_to_tell": 2}}, "r²SCAN+rVV10 against PBEsol": {"on_each_member's_sign": {"agree": 3, "disagree": 0}, "on_each_pair's_order": {"agree": 0, "disagree": 1, "too_close_to_tell": 2}, "mean_difference": 0.00367, "mean_absolute_difference_as_percent_of_the_mean_size": 9.5, "mean_absolute_difference_in_changes_between_members_as_percent_of_their_mean_size": 154.4}, "RPBE against PBEsol": {"on_each_member's_sign": {"agree": 3, "disagree": 0}, "on_each_pair's_order": {"agree": 1, "disagree": 1, "too_close_to_tell": 1}, "mean_difference": -0.0907, "mean_absolute_difference_as_percent_of_the_mean_size": 17.5, "mean_absolute_difference_in_changes_between_members_as_percent_of_their_mean_size": 128.9}}}, {"quantity": "Ehrlich–Schwoebel barrier, by exchange, in eV", "methods_and_checks": ["Plane-wave PAW in the DFT code. Sites and paths were searched on a learned potential that was corrected to each member's first method, and were converged in every semilocal one, while any hybrid's values are single points. The steps lie only four to six rows apart, and wider terraces weren't tried. That, the slab's thinness and its k-mesh can each move a small value by a large part of itself. An Ehrlich–Schwoebel barrier is the descent's saddle less that of the terrace's hop. Against 5 measured barriers along steps, r²SCAN+rVV10's median error is 35% (0.27 eV), and against 10 measured Ehrlich–Schwoebel barriers it is 0.15 eV (120% of their mean size), with 0.68 eV the worst. PBEsol's are 39% and 136%, and RPBE's 30% and 98%. Always guessing the median measured value would err by 18% and 0.05 eV (44%), so both miss our marks. It was noticed afterwards that one measured descent probably counts from a trap at the step's brink. Counted so, r²SCAN+rVV10's median error falls to 0.10 eV (85%), which still misses. Real steps have kinks, at which descent can be easier."], "members": [{"member": "a B step (with a triangular microfacet) of Rh(111)", "note": "Its own record lists a doubt.", "PBEsol": 0.115, "r²SCAN+rVV10": 0.416, "RPBE": 0.242}, {"member": "a close-packed step of Rh(100)", "note": "Its own record lists a doubt.", "PBEsol": -0.095, "RPBE": 0.067}, {"member": "an A step (with a square microfacet) of Rh(111)", "note": "Its own record lists a doubt.", "PBEsol": 0.323, "r²SCAN+rVV10": 0.626, "RPBE": 0.406}]}, {"quantity": "energy at the step's foot, from the terrace, in eV", "methods_and_checks": ["Plane-wave PAW in the DFT code. Sites and paths were searched on a learned potential that was corrected to each member's first method, and were converged in every semilocal one, while any hybrid's values are single points. The steps lie only four to six rows apart, and wider terraces weren't tried. That, the slab's thinness and its k-mesh can each move a small value by a large part of itself. It is negative where the step's foot binds the adatom more strongly than the terrace does. It wasn't checked against measurements."], "members": [{"member": "a B step (with a triangular microfacet) of Rh(111)", "note": "Its own record lists a doubt.", "PBEsol": -0.781, "r²SCAN+rVV10": -0.725, "RPBE": -0.631}, {"member": "a close-packed step of Rh(100)", "note": "Its own record lists a doubt.", "PBEsol": -0.399, "r²SCAN+rVV10": -0.45, "RPBE": -0.39}, {"member": "an A step (with a square microfacet) of Rh(111)", "note": "Its own record lists a doubt.", "PBEsol": -1.051, "r²SCAN+rVV10": -0.98, "RPBE": -0.885}], "agreement": {"margin": 0.02, "all methods": {"on_each_member's_sign": {"agree": 3, "disagree": 0}, "on_each_pair's_order": {"agree": 3, "disagree": 0}}, "r²SCAN+rVV10 against PBEsol": {"on_each_member's_sign": {"agree": 3, "disagree": 0}, "on_each_pair's_order": {"agree": 3, "disagree": 0}, "mean_difference": 0.0253, "mean_absolute_difference_as_percent_of_the_mean_size": 8.0, "mean_absolute_difference_in_changes_between_members_as_percent_of_their_mean_size": 18.7}, "RPBE against PBEsol": {"on_each_member's_sign": {"agree": 3, "disagree": 0}, "on_each_pair's_order": {"agree": 3, "disagree": 0}, "mean_difference": 0.108, "mean_absolute_difference_as_percent_of_the_mean_size": 14.6, "mean_absolute_difference_in_changes_between_members_as_percent_of_their_mean_size": 24.1}}}, {"quantity": "adsorption energy at the step's foot, in eV", "methods_and_checks": ["Plane-wave PAW in the DFT code. Sites and paths were searched on a learned potential that was corrected to each member's first method, and were converged in every semilocal one, while any hybrid's values are single points. The steps lie only four to six rows apart, and wider terraces weren't tried. That, the slab's thinness and its k-mesh can each move a small value by a large part of itself. An adsorption energy is from the clean slab and the free atom, and is negative where the atom binds. Against 26 measured adsorption energies of metal atoms, nearly all on metals, r²SCAN+rVV10's median error is 26% (0.53 eV; always guessing the measured median gives 15%), and it binds too strongly in 21. That misses our mark of 10%."], "members": [{"member": "a B step (with a triangular microfacet) of Rh(111)", "note": "Its own record lists a doubt.", "PBEsol": -4.348, "r²SCAN+rVV10": -3.949, "RPBE": -3.349}, {"member": "a close-packed step of Rh(100)", "note": "Its own record lists a doubt.", "PBEsol": -4.693, "r²SCAN+rVV10": -4.188, "RPBE": -3.641}, {"member": "an A step (with a square microfacet) of Rh(111)", "note": "Its own record lists a doubt.", "PBEsol": -4.661, "r²SCAN+rVV10": -4.227, "RPBE": -3.622}], "agreement": {"margin": 0.02, "all methods": {"on_each_member's_sign": {"agree": 3, "disagree": 0}, "on_each_pair's_order": {"agree": 2, "disagree": 1}}, "r²SCAN+rVV10 against PBEsol": {"on_each_member's_sign": {"agree": 3, "disagree": 0}, "on_each_pair's_order": {"agree": 2, "disagree": 1}, "mean_difference": 0.446, "mean_absolute_difference_as_percent_of_the_mean_size": 9.8, "mean_absolute_difference_in_changes_between_members_as_percent_of_their_mean_size": 30.7}, "RPBE against PBEsol": {"on_each_member's_sign": {"agree": 3, "disagree": 0}, "on_each_pair's_order": {"agree": 2, "disagree": 0, "too_close_to_tell": 1}, "mean_difference": 1.03, "mean_absolute_difference_as_percent_of_the_mean_size": 22.6, "mean_absolute_difference_in_changes_between_members_as_percent_of_their_mean_size": 15.4}}}]}